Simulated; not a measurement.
{"formula": "Fe2GeO5", "space_group": "Cmcm", "property": "magnetic ground state among collinear orders", "method": {"name": "r²SCAN+U (U = 2.5 eV on Fe)", "program": "dft", "known_error": "On oxides and halides with a U in our tests, it told rightly whether a magnet has a net moment or is an antiferromagnet in 158 of 184, missed measured ordered moments by 0.3 μB on average, and gave an order to 10 of 11 that really have none. Its competing phases and elements may have used any of our builds. Put on one zero, their energies agreed within 0.13 meV per atom in nine of ten, but about one magnetic run in fifty ended in another state."}, "notes": ["The moments are spins alone, and a site's is that within a sphere whose radius is about 0.4 of its atom's shortest bond.", "A label such as O3 counts that element's sites, in the structure's order.", "In our tests on oxides, the gap in r²SCAN with a U missed measured ones by 0.5 eV on average, and was about as often too wide as too narrow."], "caution": "Some of these results are doubtful; see the notes after them.", "values": {"magnetic_order": "antiferromagnetic", "kind_of_order_is_decided_in_this_method": true, "net_moment_μB_per_formula_unit": 0.0, "site_moments_μB": {"Fe": [3.89, -3.89], "O3": [0.04, -0.04]}, "list_of_orders": [{"order": "the ground state's order (spins opposed in all of the Fe–Fe pairs at 2.99 Å, half at 3.19 Å, all at 3.55 Å and all at 3.74 Å)", "energy_meV_per_magnetic_atom": -105}, {"order": "spins opposed in all of the Fe–Fe pairs at 2.99 Å, half at 3.19 Å, none at 3.55 Å and all at 3.74 Å", "energy_meV_per_magnetic_atom": -93}, {"order": "spins opposed in none of the Fe–Fe pairs at 2.99 Å, half at 3.19 Å, all at 3.55 Å and all at 3.74 Å", "energy_meV_per_magnetic_atom": -93}, {"order": "spins opposed in none of the Fe–Fe pairs at 2.99 Å, half at 3.19 Å, none at 3.55 Å and all at 3.74 Å", "energy_meV_per_magnetic_atom": -83}, {"order": "parallel spins", "energy_meV_per_magnetic_atom": 0}]}, "structure": {"cell": {"a": 3.73, "b": 9.836, "c": 9.661}, "sites": [["Fe", "8f", 0, 0.1373, 0.0688], ["Ge", "4c", 0, 0.8181, 0.25], ["O", "4c", 0, 0.265, 0.25], ["O", "8f", 0, 0.052, 0.6163], ["O", "8f", 0, 0.3065, 0.5921]], "relaxed_in": "r²SCAN+U (U = 2.5 eV on Fe)", "starting_structure": "a calculated one from the Open Quantum Materials Database"}, "ground_state": {"method": "r²SCAN+U", "program": "dft", "energy_above_hull_meV_per_atom": 49}, "notes_on_the_results": {"notes": ["By their coarse meshes of k-points, the list's energies can be several meV off.", "Spins are opposed in all of the Fe–Fe pairs at 3.01 Å and in half at 3.19 Å. The pairs that O bridges at over 140° are Fe–O–Fe at 3.73 Å (144°), all opposed.", "This is the lowest state found from 14 collinear starts. The list's distances and energies, per Fe, are from rougher runs with fewer k-points, on the structure relaxed from parallel spins. With the two compared states relaxed and with the full k-points, this state lies 111 meV per Fe below parallel spins. The list leaves out further states, from −34 up."]}}